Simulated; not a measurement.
{"formula": "BaSr2CaAg", "space_group": "P4/mmm", "property": "relaxed structure and formation energy", "method": {"name": "r²SCAN", "program": "dft", "known_error": "On alloys and other crystals with few anions or none in our tests, it missed measured formation enthalpies by 0.05 eV per atom and volumes by 1.5% on average. Its competing phases and elements may have used any of our builds. Put on one zero, their energies agreed within 0.13 meV per atom in nine of ten, but about one magnetic run in fifty ended in another state."}, "notes": ["A learned potential took the relaxation's first steps, and DFT finished it. No distortion of lower symmetry was looked for, except any that an order of spins or orbitals brings, so the crystal may be unstable against one.", "The hull is built from a list of measured and predicted phases of these elements, in the same method. Most of those were relaxed by a learned potential and then loosely by DFT, which in a few left the potential's cell as it was.", "In our tests the cohesive energies of 22 transition metals missed by 0.4 eV per atom on average, and a compound carries its elements' errors in proportion.", "The states at the Fermi level are averaged over about 0.1 eV.", "The formation energy is relative to bcc Ba, fcc Sr (ferromagnetic in r²SCAN, unlike the real metal; the moments lower that metal by about 8 meV per Sr atom), fcc Ca and fcc Ag.", "Our list of phases has no other structure of this formula, so none was compared."], "caution": "Some of these results are doubtful; see the notes after them.", "structure": {"cell": {"a": 6.3, "c": 6.074}, "sites": [["Ba", "1a", 0, 0, 0], ["Sr", "2e", 0, 0.5, 0.5], ["Ca", "1c", 0.5, 0.5, 0], ["Ag", "1d", 0.5, 0.5, 0.5]], "relaxed_in": "r²SCAN", "before_relaxation": {"source": "a calculated one from the Alexandria database", "space_group": "P4/mmm", "cell": {"a": 6.297, "c": 6.031}, "sites": [["Ba", "1a", 0, 0, 0], ["Sr", "2e", 0, 0.5, 0.5], ["Ca", "1c", 0.5, 0.5, 0], ["Ag", "1d", 0.5, 0.5, 0.5]]}}, "values": {"formation_energy_eV_per_atom": -0.092, "energy_above_hull_meV_per_atom": 45, "cohesive_energy_eV_per_atom": 2.21, "band_gap_eV": 0.0, "states_at_fermi_level_per_eV_per_atom": 0.76, "unenhanced_sommerfeld_coefficient_mJ_per_K2_per_mol_of_atoms": 1.8, "density_g_per_cm3": 3.17, "volume_Å3_per_atom": 48.22, "magnetic_order": "ferromagnetic", "kind_of_order_is_decided_in_this_method": true, "net_moment_μB_per_formula_unit": 0.04, "dimensions_of_bonding": 3, "is_polar": false, "nearest_neighbours_Å": {"Ca–Ag": 3.04, "Sr–Ag": 3.15, "Ba–Sr": 4.38}, "neighbours": {"Ba": "8 Sr at 4.38 Å and 4 Ca at 4.46 Å [cuboctahedron]", "Sr": "2 Ag at 3.15 Å (180° apart), 4 Ba at 4.38 Å and 4 Ca at 4.38 Å", "Ca": "2 Ag at 3.04 Å (180° apart), 8 Sr at 4.38 Å and 4 Ba at 4.46 Å", "Ag": "2 Ca at 3.04 Å and 4 Sr at 3.15 Å"}, "lowest_mixture_of_other_formulas": [{"formula": "Sr2Ca3Ag4", "space_group": "P2_1/c", "share_of_atoms": 0.327, "formation_energy_eV_per_atom": -0.283, "structure_is_from": "Alexandria"}, {"formula": "BaSr17", "space_group": "C2/m", "share_of_atoms": 0.317, "formation_energy_eV_per_atom": -0.006, "structure_is_by_analogy": true}, {"formula": "Ba13Sr2", "space_group": "P-1", "share_of_atoms": 0.21, "formation_energy_eV_per_atom": -0.022, "structure_is_from": "Alexandria"}, {"formula": "Ca5Ag3", "space_group": "I4/mcm", "share_of_atoms": 0.145, "formation_energy_eV_per_atom": -0.257, "structure_is_from": "the Materials Project"}], "energy_above_that_mixture_meV_per_atom": 45}, "notes_on_the_results": {"notes": ["DFT often gives a metal weak moments that the real one lacks, so this one's may not be real."]}, "run_times": {"relaxation_and_ground_state": ["The learned potential PET-MAD, first guess at the structure, which DFT may not use (5 atoms): 11 s on 4 vCPUs (Intel Xeon).", "r²SCAN single point, 9 runs: from 9 s (5 atoms, 128 k-points, light settings) to 33 s (10 atoms, 64 k-points, spin-polarised, light settings) on 4 vCPUs (AMD EPYC), summing to 3.0 min.", "r²SCAN relaxation, 2 runs (5 atoms, 150 k-points): 19 s (6 steps) and 42 s (spin-polarised, 5 steps) on 4 vCPUs (AMD EPYC).", "r²SCAN relaxation, 2 runs (5 atoms, 360 k-points): 9 s (5 steps) and 23 s (spin-polarised, 4 steps) on 16 vCPUs (AMD EPYC).", "r²SCAN single point with band energies (5 atoms, 360 k-points, bands at 100 k-points, spin-polarised): 19 s on 16 vCPUs (AMD EPYC).", "Together these used 30 vCPU-minutes."]}}